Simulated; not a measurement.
{"formula": "RbK2IrO2", "space_group": "Pnnm", "property": "effective masses", "method": {"name": "r²SCAN without spin–orbit coupling or phonons, as the bare bands' conductivity masses, averaged over each edge's carriers at 300 K", "program": "The DFT code and BoltzTraP2 26.3.1"}, "notes": ["A carrier's mass is the harmonic mean over directions.", "The distance to the next band is the least at one k-point, among the states within 0.1 eV of the edge.", "Spin–orbit coupling on its heavy atoms can change the masses markedly.", "The moments are held in their order, which a real crystal may have lost at 300 K. Another order, even of nearly the same energy, can halve or double a heavy mass.", "Values are capped at 50 mₑ. A heavier mass is only rough, and the interpolation's noise can make it far too light.", "The remaining notes are on the crystal's structure and ground state.", "With spin–orbit coupling a gap in r²SCAN is usually too narrow, so it needn't be nearer the real one than the gap without.", "The magnetic orders were compared without spin–orbit coupling, which is strong on Ir, and can change which is lowest.", "r²SCAN can choose the wrong magnetic order, or give one to a crystal that really has none."], "caution": "Some of these results are doubtful; see the notes after them.", "values": {"electron_mass_mₑ": 24, "electron_masses_by_direction_mₑ": {"along b": 12, "along a": 30, "along c": "over 50"}, "electron_density_of_states_mass_mₑ": 25, "effective_density_of_conduction_states_at_300_K_per_cm3": 3.1e+21, "distance_to_the_next_conduction_band_of_its_spin_eV": 0.0, "hole_mass_mₑ": "over 50", "hole_masses_by_direction_mₑ": {"along b": "over 50", "along a": "over 50", "along c": "over 50"}, "hole_density_of_states_mass_mₑ": 38, "effective_density_of_valence_states_at_300_K_per_cm3": 5.9e+21, "distance_to_the_next_valence_band_of_its_spin_eV": 0.0}, "structure": {"cell": {"a": 5.837, "b": 10.552, "c": 4.566}, "sites": [["Rb", "2a", 0, 0, 0], ["K", "4g", 0.4133, 0.2297, 0], ["Ir", "2c", 0, 0.5, 0], ["O", "4g", 0.2326, 0.6243, 0]], "relaxed_in": "r²SCAN", "starting_structure": "a calculated one from the Alexandria database"}, "ground_state": {"method": "r²SCAN", "program": "dft", "energy_above_hull_meV_per_atom": 49, "magnetic_order": "antiferromagnetic"}, "notes_on_the_results": {"notes": ["Electrons: 12.2 mₑ along b, 29.5 along a and 90 along c, with a harmonic mean of 23.6. Their density-of-states mass, with all bands and valleys, is 24.5 mₑ. At the edge's own wavevector, the next band of its spin lies 0.09 eV higher. Among the states within 0.1 eV of the edge, that vertical distance falls to zero.", "Holes: 58 mₑ along b, 130 along a and 2400 along c, with a harmonic mean of 120. Their density-of-states mass, with all bands and valleys, is 38.2 mₑ. Two bands of one spin meet at the edge, to within 5 meV.", "The magnetic cell is twice as large as the crystal's primitive cell. That folds the bands, so the next band can be the same one, brought from another wavevector.", "A check of the slopes at some points suggests that the interpolation makes the electrons about 12% too heavy.", "The remaining notes are on the crystal's structure and ground state.", "Without a U, the gap in r²SCAN of a compound with moments on an open d shell can be several times too narrow."], "on_the_method": {"known_error": "We have no test on magnets or on bands as narrow as its electrons' and holes', whose masses depend strongly on the functional, and whose real carriers often hop as small polarons."}}, "run_times": {"this_property": ["r²SCAN single point with band energies, 6 runs (24 atoms, 72 k-points, spin-polarised): from 53 s (bands at 2 k-points) to 4.6 min (bands at 320 k-points) on 16 vCPUs (Intel Xeon), summing to 17 min.", "BoltzTraP2, band interpolation and Boltzmann transport (24 atoms, 22 bands, 263 irreducible k-points): 5 s on 4 vCPUs (AMD EPYC).", "Together these used 4.5 vCPU-hours."]}}